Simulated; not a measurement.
{"formula": "Fe4N", "space_group": "Pm-3m", "property": "relaxed structure and ground state", "method": {"name": "PBE", "program": "VASP 6.6.1", "in_general": "The crystal is relaxed with density functional theory in VASP, a plane-wave PAW code, using PBE, a GGA functional, with spin. DFT starts from a learned potential's guess (PET-MAD or PET-OMat) where that lies near the starting structure, and from the starting structure too where the guess goes far. A few collinear magnetic orders are tried wherever a moment survives, and the relaxation keeps the starting symmetry unless such an order lowers it. All this is at 0 K, for perfectly ordered crystals, without zero-point energy, spin–orbit coupling, a Hubbard U or long-range dispersion forces. VASP gives the energies, forces and stresses, and our own optimiser moves the atoms and the cell, with the stress corrected for the finite cutoff.", "caveats": ["This is the accepted structure, with N in an octahedron of Fe. It has also been described in P-43m."]}, "values": {"volume_Å3_per_atom": 10.87, "density_g_per_cm3": 7.26, "formation_energy_eV_per_atom": -0.03, "band_gap_eV": 0.0, "magnetic_order": "ferromagnetic", "net_spin_moment_μB_per_formula_unit": 9.91, "largest_atomic_spin_moment_μB": 2.99}, "structure": {"cell": {"a": 3.788}, "sites": [["Fe", "1a", 0, 0, 0], ["Fe", "3c", 0, 0.5, 0.5], ["N", "1b", 0.5, 0.5, 0.5]], "relaxed_in": "PBE", "starting_structure": "a calculated one from the Alexandria database", "before_relaxation": {"space_group": "Pm-3m", "cell": {"a": 3.793}, "sites": [["Fe", "1a", 0, 0, 0], ["Fe", "3c", 0, 0.5, 0.5], ["N", "1b", 0.5, 0.5, 0.5]]}}, "notes_on_the_results": {"notes": ["Relaxed Fe₄N: space group Pm-3m, 5 atoms in the primitive cell, 10.87 Å³ per atom, 7.26 g/cm³", "Neighbours: Fe1 has 12 Fe at 2.68 Å [cuboctahedron]. Fe2 has 2 N at 1.89 Å (180° apart) and 12 Fe at 2.68 Å. N has 6 Fe at 1.89 Å [NFe₆ octahedron].", "Formation energy: −0.030 eV per atom, from ferromagnetic bcc Fe (space group Im-3m) and N₂ molecules.", "Magnetism: ferromagnetic, with a net moment of 9.91 μB per formula unit (μ₀M = 2.127 T). The pairs that N bridges at over 140° are Fe–N–Fe at 3.79 Å (180°). The moments within atomic spheres, whose radii are about 0.4 of each atom's shortest bond and so grow with it, are Fe1 2.99, Fe2 2.16, N 0.04 μB.", "This is the lowest state found from 16 collinear starts. On the structure relaxed from parallel spins, rougher runs with fewer k-points give the states these energies in meV per Fe, by the share of pairs that are opposed: parallel, 0; 1/3 of Fe1–Fe2 at 2.68 Å, 2/3 of Fe2–Fe2 at 2.68 Å and 1/3 of bridged Fe2–Fe2 at 3.79 Å, +43; 1/3 of Fe1–Fe2 at 2.68 Å, 1/3 of Fe2–Fe2 at 2.68 Å and 1/3 of bridged Fe2–Fe2 at 3.79 Å, +59; half of Fe1–Fe2 at 2.68 Å, half of Fe2–Fe2 at 2.68 Å and all of bridged Fe2–Fe2 at 3.79 Å, +148. With each relaxed and with the full k-points, the best other state lies 17.2 meV per Fe higher. The best other state turns over less often than the simplest orders do, as with two layers up and two down, or unevenly, as with one spin in four. The lowest of those simplest orders lies at +168 meV per Fe in the rougher runs. The list leaves out further states, from +61 up.", "Band gap (PBE): none, so it is a metal. The density of states at the Fermi level, averaged over about 0.1 eV, is 0.89 per eV per atom. Its spin polarisation is 56%, in favour of the minority spin."]}, "run_times": {"this_calculation": ["The learned potential PET-OMat, first guess at the structure, which DFT may not use (5 atoms): 9 s on 4 vCPUs (AMD EPYC).", "VASP, PBE single point, 22 runs: from 19 s (5 atoms, 500 k-points, light settings) to 26 min (10 atoms, 216 k-points, spin-polarised, light settings) on 16 vCPUs, summing to 73 min.", "VASP, PBE single point (20 atoms, 108 k-points, spin-polarised, light settings): 2.0 min on 32 vCPUs (Intel Xeon).", "The learned potential PET-OMat, finite-difference Hessian to precondition DFT's relaxation, 9 runs: from 7 s (5 atoms) to 10 s (10 atoms) on 4 vCPUs (AMD EPYC), summing to 83 s.", "VASP, PBE relaxation, 10 runs (spin-polarised): from 1.7 min (5 atoms, 360 k-points, 3 steps) to 29 min (5 atoms, 500 k-points, 7 steps) on 16 vCPUs, summing to 88 min.", "VASP, PBE single point with band energies (5 atoms, 864 k-points, bands at 85 k-points, spin-polarised): 67 s on 16 vCPUs (AMD EPYC).", "Together these used 44 vCPU-hours."]}}